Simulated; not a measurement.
{"formula": "BaTiO3", "space_group": "Pm-3m", "property": "large polarons", "method": {"name": "r²SCAN, by Fröhlich's model and Feynman's solution of it, from the band masses, the Born charges and the vibrations at Γ", "program": "dft", "known_error": "In our tests on six simple semiconductors and halides, the electrons' coupling lay within 20% of the value that follows from measurements in five (listed by Devreese, arXiv:cond-mat/0004497) and was half of it in CuCl (whose measured phonon we took from memory), and holes, edges of d or f bands and compounds of Pb, Bi or Po weren't tested."}, "notes": ["Masses are in electron masses, at the polar phonons' energy from each band edge, and α is the Fröhlich coupling. The model leaves out short-range forces, which can trap a carrier whatever its α.", "The remaining notes are on the crystal's structure and ground state.", "A measured crystal that otherwise matches it is reported with a distortion to a lower symmetry, which the calculated one lacks.", "The crystal lies 9 meV per atom above another structure of this formula, a measured one (COD 9016624) in space group R3m.", "A real form can lie above another if it is made at high pressure or temperature. DFT can also misrank two forms, as r²SCAN puts rutile above anatase, and hcp Co above bcc.", "The gap in r²SCAN is typically 20 to 30% too narrow, by our tests."], "caution": "Some of these results are doubtful; see the notes after them.", "structure": {"cell": {"a": 3.994}, "sites": [["Ba", "1a", 0, 0, 0], ["Ti", "1b", 0.5, 0.5, 0.5], ["O", "3c", 0, 0.5, 0.5]], "relaxed_in": "r²SCAN", "starting_structure": "a calculated one from the Materials Project"}, "values": {"electron_frohlich_coupling": null, "electron_polaron_binding_meV": null, "electron_polaron_mass_m_e": null, "hole_frohlich_coupling": null, "hole_polaron_binding_meV": null, "hole_polaron_mass_m_e": null, "mean_longitudinal_polar_phonon_meV": null}, "ground_state": {"method": "r²SCAN", "program": "dft", "energy_above_hull_meV_per_atom": 9, "magnetic_order": "none"}, "notes_on_the_results": {"notes": ["A vibration at Γ is imaginary, at 226i cm⁻¹, so the crystal would distort. That vibration's kinetic energy is 55% O and 45% Ti.", "ε∞ is 6.04. What follows is for the undistorted crystal, and leaves out any vibration that stays imaginary with the long wave's own field. By the others, 1/ε∞ − 1/ε₀, as a mean over directions, is 0.188, which is over 1/ε∞, as it can be only in an unstable crystal. The longitudinal polar modes that screen most lie at about 82 meV. Of all this, only ε∞ counts as a value.", "Electrons, at Γ: the conductivity mass is 0.71, and α uses ⟨√m⟩² = 0.85, over 3 bands. Summed over the polar modes, α is 2.28, and with a mean phonon of 79 meV the length √(ħ/2mω) is 7.6 Å. The polaron is bound by 185 meV, and its mass is 1.2. The bands' mixing, which is left out, would make the polaron heavier. By direction and band, the masses run from about 0.45 to 6.0 or more, so one mass stands for them only roughly. None of these numbers for the electrons counts as a value, since the crystal would distort.", "Holes, at R: the conductivity mass is 1.8, and α uses ⟨√m⟩² = 1.8, over 3 bands. Summed over the polar modes, α is 3.34, and with a mean phonon of 79 meV the length √(ħ/2mω) is 5.2 Å. The polaron is bound by 275 meV, and its mass is 4.0. The bands' mixing, which is left out, would make the polaron heavier. By direction and band, the masses run from about 0.83 to 15 or more, so one mass stands for them only roughly. So heavy a carrier, with so short a length, may really be a small polaron, which this model doesn't describe. Another valley, 0.11 eV further from the gap, is left out. None of these numbers for the holes counts as a value, since the crystal would distort."]}, "run_times": {"this_property": ["r²SCAN DFPT Γ-point phonons, permittivity and Born charges with their ground state (5 atoms, 256 k-points, 256-point k-mesh for the field's response in a reduced basis): 63 s on 4 vCPUs (Intel Xeon).", "r²SCAN single point with band energies, 4 runs (5 atoms, 128 k-points): from 2 s to 5 s (both of those: bands at 49 k-points) on 4 vCPUs, summing to 12 s.", "Together these used 5.0 vCPU-minutes."]}}